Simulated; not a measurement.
{"step": "RuF5* + SiH3* → RuF4* + SiH3F*", "face": "CsCl-type RuSi(110)", "about": "Part of a network of reactions for the thermal atomic layer deposition of RuSi on itself. The slab was cut from the crystal at rev-vdW-DF2's lattice (a = 2.931 Å), and is 6.3 Å thick, with its lowest 50% of atoms held and Ru and Si outermost. In rev-vdW-DF2 it had the lowest surface energy of 8 endings of 5 low-index faces that aren't polar, each in its smallest cell, at chemical potentials midway between those of the film's equilibria with its two neighbouring solids. In rev-vdW-DF2's tests of this slab with Cl, CO and an adatom, a finer k-mesh than the energies' moved an energy of adsorption by up to 0.03 eV (1.5%), a wider cell (where the site was the same) by 0.02 eV (1.1%), and more held layers by 0.04 eV (2.2%), where the percentages are of those energies' mean size. The film is taken to be this form of the crystal, though it may grow in another, or be amorphous.", "method": "Plane-wave PAW DFT in our DFT code. rev-vdW-DF2 made the structures and vibrations, from starts that learned potentials proposed, and r²SCAN+rVV10, optB88-vdW and RPBE are single points on those structures. optB88-vdW is close kin to rev-vdW-DF2, so their agreement shows little, and RPBE has no dispersion, so it binds large fragments too weakly. A star marks what is adsorbed. Each fragment is alone in its cell on a clean face, where a film that grows is crowded and rough. Energies are electronic, with no zero-point energy unless they say so. The slab is Ru32Si32, with its lowest 32 atoms held, in a cell of 0.97 nm² by 22.5 Å, with a dipole correction. Its k-mesh is 2×2 shifted for structures and 3×3 for energies, which are extrapolated from a Gaussian smearing of 0.2 eV. Each energy had a search for lower electronic states. rev-vdW-DF2's also tested for a magnet, and the other methods have spin only where it found one. Wavenumbers are with the slab held still, so by the reduced mass the stretch of a bond to one of its atoms is too low, by up to about half where that atom is much the lighter. Reactants and products are each at their lowest found, and apart, from runs that aren't among those timed here. For a metal complex that any cycle doses, a whole silane, H2, O2, O3 and N2O, that is only among the forms in which it lands from the gas. Atoms count as bonded within 1.22 times the sum of their covalent radii plus 0.1 Å, and hollows of different stacking aren't told apart.", "search": "The learned potential PET-MAD began 18 scans and 40 guesses with the bonds half made, and refined the lowest, which it also tried at 24 other places. Another learned potential climbed from 32 copies of the lowest tops. DFT tried 3 of the lowest paths, and a lower one may exist. Moves between sites and conformers are taken to be faster than the step. One calculator jumped between all these structures, which is the likely cause of any warning on its trajectory's energy.", "known_errors": ["Against 15 barriers of small molecules on Ru, Rh, Ir and NiAl, derived from measurements (three are those of functionals that match molecular beams, one of them RPBE), the mean absolute error was 0.41 eV (46% of the mean size) in rev-vdW-DF2, 0.50 (55%) in r²SCAN+rVV10, 0.35 (39%) in optB88-vdW and 0.16 (18%) in RPBE. On average rev-vdW-DF2 put the 7 from the gas 0.56 eV (77%) too low, the 5 splittings on the surface 0.29 eV (31%) too low and the 3 recombinations 0.28 eV (22%) too high. In rev-vdW-DF2, 29 differences between them of over 0.2 eV (0.87 on average) were 58% off, and 86% had the right sign. So rev-vdW-DF2 missed our pass mark (0.2 eV and 25%, with differences under 50% off and 85% right in sign). RPBE met it. Trends between faces are barely tested. No measured case had a halogen, a precursor or a large ligand, or was on Mo or a silicide.", "In all 26 whole reactions that were checked against tabulated enthalpies (of metal halides, carbonyls and RuO₄), all four methods put the way from the gaseous precursor to the film too far uphill, by a mean 1.6 to 1.9 eV a molecule (47% to 57% of the mean size). Their spread doesn't show this error, and how it's shared among the steps is unknown.", "A random 162 steps were searched again on PET-MAD alone, about three times as hard and from another seed. In rev-vdW-DF2 its top was over 0.1 eV lower (about 14% of a typical barrier) in 24, and that much higher in 11. Only 10 of the lower ones were converged saddles that lead to the products, and those were at most 0.5 eV lower.", "As a test of the program alone, VASP made r²SCAN+rVV10 single points on the same structures for 1099 steps of smaller fragments without spin. Its barriers differed from our DFT code's by a mean 0.004 eV (0.6% of their mean size), and by at most 0.03."], "outcome": "The top is a saddle that was converged on DFT's forces, with a negative curvature along its mode. DFT relaxations from its two sides gave the structures before and after it. Those could stop at 0.05 eV/Å, so either may be a shelf and no true minimum.", "top_above_the_reactants_eV": {"rev-vdW-DF2": 0.89, "r²SCAN+rVV10": 1.19, "optB88-vdW": 1.2, "RPBE": 1.5, "range": "0.61 eV, 51% of their mean size (0.31 eV without RPBE)"}, "reaction_energy_eV": {"rev-vdW-DF2": -1.38, "r²SCAN+rVV10": -1.03, "optB88-vdW": -1.22, "RPBE": -0.92, "range": "0.46 eV, 40% of their mean size (0.35 eV without RPBE)", "signs": "agree"}, "rates": {"about": "By transition-state theory, at kT/h over the highest in free energy of the top and the two sides, with no tunnelling, diffusion or count of equivalent paths. Where two fragments meet, a constant is per site, and is to be multiplied by both coverages. The adsorbate's atoms vibrate harmonically on a rigid slab, with imaginary modes and those under 50 cm⁻¹ raised to that, which understates the entropy of what is loosely bound.", "°C": [200, 300, 400], "forward": {"rev-vdW-DF2_zero_point_change_to_the_top_eV": 0.02, "rev-vdW-DF2_prefactor_over_the_top_at_300_°C_per_s": "1.1e+10", "log10_rate_constant_per_s": {"rev-vdW-DF2": [0.5, 2.1, 3.2], "r²SCAN+rVV10": [-2.8, -0.6, 0.9], "optB88-vdW": [-2.9, -0.7, 0.9], "RPBE": [-6.1, -3.3, -1.4], "range": [6.6, 5.4, 4.6], "range_without_RPBE": [3.4, 2.8, 2.3]}}, "backward": {"rev-vdW-DF2_zero_point_change_to_the_top_eV": -0.02, "rev-vdW-DF2_prefactor_over_the_top_at_300_°C_per_s": "2.7e+12", "log10_rate_constant_per_s": {"rev-vdW-DF2": [-11.5, -7.3, -4.4], "r²SCAN+rVV10": [-11.0, -6.9, -4.0], "optB88-vdW": [-13.2, -8.7, -5.5], "RPBE": [-13.1, -8.7, -5.5], "range": [2.2, 1.8, 1.5], "range_without_RPBE": [2.2, 1.8, 1.5]}}}, "in_rev-vdW-DF2": {"apart": {"RuF5*": "Ru to 1 Ru; F to 1 Si (×4)", "SiH3*": "Si to 2 Ru; H to 1 Ru", "RuF4*": "Ru to 1 Ru; F to 1 Si (×4)", "SiH3F*": "Si to 2 Ru; H to 1 Ru (×2)"}, "along_the_path": {"before": {"eV_against_the_top_on_the_structures_mesh": -0.04, "parting_Ru1–F6_Å": 1.97, "forming_F6–Si7_Å": 3.44, "bonded": "Ru to 2 Ru and 2 Si; F to 1 Si (×2); F to 1 Ru; Si to 2 Ru and 1 Si; H to 1 Ru (×2)"}, "top": {"eV_against_the_top_on_the_structures_mesh": 0.0, "parting_Ru1–F6_Å": 1.98, "forming_F6–Si7_Å": 2.82, "bonded": "Ru to 2 Ru and 2 Si; F to 1 Si (×2); F to 1 Ru; Si to 2 Ru and 1 Si; H to 1 Ru (×2)"}, "after": {"eV_against_the_top_on_the_structures_mesh": -2.67, "parting_Ru1–F6_Å": 3.79, "forming_F6–Si7_Å": 1.6, "bonded": "Ru to 2 Ru and 1 Si; F to 1 Si (×2); F to 1 Ru; Si to 2 Ru and 1 Si; H to 1 Ru (×2)"}}, "at_the_top": {"bonds_to_the_slab_Å": {"Ru1–Si(s)": [2.55, 2.96], "Ru1–Ru(s)": [2.73, 2.73], "F2–Si(s)": [1.79], "F3–Ru(s)": [2.12], "F4–Si(s)": [1.72], "Si7–Si(s)": [2.33], "Si7–Ru(s)": [2.41, 2.44], "H8–Ru(s)": [1.67], "H10–Ru(s)": [1.71]}, "own_bonds_Å": {"Ru1–F2": 2.06, "Ru1–F3": 2.02, "Ru1–F4": 2.14, "Ru1–F5": 1.89, "Ru1–F6": 1.98, "Si7–H8": 1.84, "Si7–H9": 1.48, "Si7–H10": 1.78}, "bader_charge_e": -1.72, "bader_charges_e": {"Ru1": 1.32, "F2": -0.76, "F3": -0.6, "F4": -0.79, "F5": -0.53, "F6": -0.64, "Si7": 1.45}, "work_function_eV": {"clean": 5.14, "with_it": 6.31}, "d_band_centre_of_the_bonded_atoms_when_clean_eV": -1.33, "largest_move_of_a_slab_atom_Å": 0.66, "wavenumbers_cm-1": "37 68 94 131 144 165 176 185 199 226 235 261 316 325 332 342 386 449 464 478 483 497 516 585 601 782 874 1642 1799 2218", "structure_Å": "Ru1 0.00 0.00 2.21; F2 1.45 -1.47 2.24; F3 -1.54 -1.30 2.12; F4 -1.63 1.39 2.30; F5 -0.08 -0.02 4.10; F6 1.53 1.21 2.53; Si7 4.16 0.67 1.66; H8 5.90 1.28 1.70; H9 4.02 0.84 3.12; H10 4.11 -1.11 1.70; Si(s) -1.97 1.53 0.61; Si(s) 1.43 -1.20 0.47; Ru(s) -1.18 -1.16 0.03; Ru(s) 0.33 1.26 -0.19; Si(s) 2.74 1.39 -0.04; Ru(s) 3.93 -1.10 0.00; Ru(s) 5.85 1.20 0.03"}}, "notes": ["Past the top further bonds part, to give RuF2* + SiH3F* + 2 F*, so the path doesn't end at the equation's products, and any backward rate follows only from detailed balance."], "doubts": ["Some of these results are doubtful; see the notes after them."], "notes_on_the_results": {"doubts": ["On a rigid slab the saddle has no imaginary mode, so its lowest one is left out of the rates."]}, "run_times": ["a search for a fragment's poses with the learned potential PET-MAD (70 atoms): 726 s on 16 vCPUs (Intel Xeon).", "a search for a step's saddles with the learned potential PET-MAD (74 atoms): 1,524 s on 16 vCPUs (AMD EPYC).", "rev-vdW-DF2 search for a saddle and its ends in our DFT code, with the learned potential PET-MAD choosing the steps, 2 runs (74 atoms): 404 to 4,229 s each on 16 vCPUs (AMD EPYC).", "rev-vdW-DF2 relaxation of a slab in our DFT code (64 atoms): 22 s on 16 vCPUs (AMD EPYC).", "rev-vdW-DF2 single point on a slab in our DFT code, with a search for lower electronic states, 3 runs (64 to 74 atoms): 13 to 287 s each on 16 vCPUs (AMD EPYC, Intel Xeon).", "r²SCAN+rVV10 single point on a slab in our DFT code, with a search for lower electronic states, 2 runs (64 to 74 atoms): 57 to 202 s each on 16 vCPUs (AMD EPYC).", "optB88-vdW single point on a slab in our DFT code, with a search for lower electronic states, 2 runs (64 to 74 atoms): 25 to 32 s each on 16 vCPUs (AMD EPYC).", "RPBE single point on a slab in our DFT code, with a search for lower electronic states, 2 runs (64 to 74 atoms): 15 to 24 s each on 16 vCPUs (AMD EPYC).", "searches for saddles and their ends with a learned potential, and not DFT (74 atoms): 26 s on one shared H100.", "rev-vdW-DF2 force constants of an adsorbate by finite differences in our DFT code, 2 runs (74 atoms): 249 to 283 s each on 16 vCPUs (AMD EPYC)."]}